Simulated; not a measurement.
{"formula": "Y2ZrRh3", "space_group": "P-3m1", "property": "electric field gradients and quadrupole couplings", "method": {"name": "r²SCAN", "program": "dft", "known_error": "In our tests on 74 crystals, 83 quadrupole couplings of various elements lay typically 10% from the measured ones, and within 25% four times in five, though small ones can be far off."}, "notes": ["The gradients are for atoms at rest. Vzz is the tensor's principal value of largest size. A coupling is the size of eQVzz/h, for the isotope's tabulated quadrupole moment Q (Stone, IAEA, INDC(NDS)-0833, 2021). A site's number counts its element's sites in the structure's order."], "caution": "Some of these results are doubtful; see the notes after them.", "values": {"sites": {"Y": {"Vzz_1e21_V_per_m2": -0.23, "asymmetry": 0.0}, "Zr": {"Vzz_1e21_V_per_m2": 1.23, "asymmetry": 0.0, "Vzz_axis": "along c (towards a neighbouring Rh)", "isotope": "91Zr", "quadrupole_coupling_size_MHz": 5.22, "highest_NQR_line_MHz": 1.56}, "Rh1": {"Vzz_1e21_V_per_m2": -3.71, "asymmetry": 0.0}, "Rh2": {"Vzz_1e21_V_per_m2": 0.81, "asymmetry": 0.0}}}, "structure": {"cell": {"a": 4.743, "c": 5.91}, "sites": [["Y", "2d", "1/3", "2/3", 0.3352], ["Zr", "1a", 0, 0, 0], ["Rh", "1b", 0, 0, 0.5], ["Rh", "2d", "1/3", "2/3", 0.8585]], "relaxed_in": "r²SCAN", "starting_structure": "a calculated one from the Alexandria database"}, "ground_state": {"method": "r²SCAN", "program": "dft", "energy_above_hull_meV_per_atom": 34, "magnetic_order": "none"}, "notes_on_the_results": {"notes": ["At Y, Rh1 and Rh2, a coarser mesh of k-points may change the gradient by up to a quarter, or by 0.04 × 10²¹ V/m² where it is small."]}, "run_times": {"this_property": ["r²SCAN single point with electric field gradients (6 atoms, 3,888 k-points): 15 s on 16 vCPUs (AMD EPYC).", "r²SCAN single point with electric field gradients (6 atoms, 1,764 k-points): 19 s on 4 vCPUs (Intel Xeon).", "Together these used 5.3 vCPU-minutes."]}}